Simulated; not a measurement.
{"formula": "LuVO4", "space_group": "I4_1/amd", "property": "the electronic and static permittivities, Born charges and optical vibrations at Γ", "method": {"name": "the dielectric response, starting from the crystal as relaxed in r²SCAN+D4", "program": "our DFT code", "run_in": "r²SCAN+D4", "as_run": ["Our DFT code calculated the response to a field by perturbation theory in r²SCAN, and the vibrations at Γ from displacements in r²SCAN+D4, for the relaxed crystal."], "by_quantity": ["birefringence: r²SCAN, of the electrons alone, at long wavelengths; in size", "electronic permittivity: r²SCAN", "refractive index: r²SCAN, of the electrons alone, at long wavelengths"], "in_general": "Perturbation theory gives the electronic permittivity and, except in most magnets, the Born charges. Where it can't take the ground state's functional, another stands in. Harmonic vibrations give the ions' part. Against measurements, r²SCAN's electronic permittivity was typically 5% off (HSE06's 2%), at worst 31% high or 66% low, and the top frequency 3%. Across 120 crystals, r²SCAN's static permittivity was typically 4% off below 20, and 21% above. Our DFT code gives the electrons' response and force constants. A repeat uses VASP. Our own scripts take slopes where runs give only forces or Berry phases, impose symmetry and sum rules, find the modes, and apply Gonze and Lee's formulas."}, "notes": ["Our DFT code calculated the response to a field by perturbation theory in r²SCAN, and the vibrations at Γ from displacements in r²SCAN+D4, for the relaxed crystal."], "values": {"electronic_permittivity": "4.15 (in r²SCAN)", "static_permittivity": 11.5, "refractive_index": "2.038 (in r²SCAN)", "birefringence": "0.178 (in r²SCAN)", "lowest_optical_vibration_at_Γ_in_cm⁻¹": 92, "highest_vibration_at_Γ_without_the_longitudinal_shift_in_cm⁻¹": 928, "highest_vibration_at_Γ_with_the_longitudinal_shift_in_cm⁻¹": 977}, "structure": {"origin_choice": 2, "cell": {"a": 6.998, "c": 6.206}, "sites": [["Lu", "4a", 0, 0.75, 0.125], ["V", "4b", 0, 0.25, 0.375], ["O", "16h", 0, 0.0629, 0.1995]], "relaxed_in": "r²SCAN+D4", "starting_structure": "a measured one from the Crystallography Open Database"}, "notes_on_the_results": {"notes": ["Electronic permittivity ε∞, with the ions held: 3.91 in the plane of a and b and 4.64 along c, with a mean of 4.15. Well below the gap and above the vibrations, the mean gives a refractive index of 2.038, and the birefringence is 0.178, with the higher index for a field along c.", "Born charges in e, as means over directions: Lu +4.32, V +3.89 (principal values +3.45, +3.45 and +4.77), O −2.05 (principal values −3.88, −1.47 and −0.81).", "Static permittivity, with the ions free and the cell held: 9.29 in the plane of a and b and 15.9 along c, with a mean of 11.5. Of the 7.33 that the ions add to the mean, 3.15 comes from the vibration at 191 cm⁻¹ (kinetic energy 50% O, 37% Lu and 12% V), 2.05 from that at 184 cm⁻¹ (36% O, 33% Lu and 31% V) and 0.98 from that at 804 cm⁻¹ (68% O and 31% V). The polar vibrations' mean frequency, weighted by what each adds and taken over inverse squares, is 215 cm⁻¹.", "Optical vibrations at Γ, without the longitudinal shift, run from 92 to 928 cm⁻¹, and number 33. The lowest one's kinetic energy is 100% O, and the highest one's 100% O. With the field that a long polar wave brings, the highest frequency in any direction is 977 cm⁻¹, and that vibration's kinetic energy is 67% O and 33% V."]}, "run_times": {"this_calculation": ["Our DFT code, r²SCAN+D4 finite-difference Γ-point phonons with their ground state (12 atoms, 4×4×4 k-mesh): 14 s on 16 vCPUs (AMD EPYC).", "Our DFT code, r²SCAN DFPT permittivity and Born charges with their ground state (12 atoms, 4×4×4 k-mesh, 4×4×4 k-mesh for the density and further k-points of its own for the field's response): 62 s on 4 vCPUs (Intel Xeon).", "Together these used 7.9 vCPU-minutes."]}}